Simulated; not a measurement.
{"formula": "Ag1.25Cu0.75ZnSiS4", "space_group": "Pc", "property": "random alloy", "of": {"alloy": "(Ag1-xCux)2ZnSiS4", "x": 0.375}, "method": {"name": "r²SCAN on a special quasirandom cell of 128 atoms, at 0 K and without the entropy of mixing; the gap is HSE06's without spin–orbit coupling, self-consistent on one k-point, plus what a dense mesh adds in the end members, and with degenerate band edges averaged", "program": "The DFT code, and icet 4.0 for the arrangement", "known_error": "In our tests on 80 compounds of Cu or Ag, HSE06 missed the measured gap by 0.35 eV on average, and was usually too narrow."}, "notes": ["In so small a cell the nearest of the shared sites are filled in an ordered way, and not at random.", "The distances are means over each shared site's 4 nearest atoms.", "Cu is spread evenly over 2 kinds of site, though real atoms may prefer one.", "The formation energy is relative to fcc Ag, fcc Cu, hcp Zn, diamond Si and orthorhombic S₈.", "Coordinates of k are in the reciprocal axes of the conventional cell."], "values": {"band_gap_eV": 2.92, "band_gap_with_spin_orbit_eV": 2.91, "gap_type": null, "bowing_at_this_x_eV": null, "end_members_gaps_in_this_structure_eV": {"Ag2ZnSiS4": 2.96, "Cu2ZnSiS4": 3.06}, "mixing_energy_meV_per_atom": 10.9, "interaction_parameter_eV_per_shared_site": 0.186, "formation_energy_eV_per_atom": -0.628, "density_g_per_cm3": 4.26, "volume_Å3_per_atom": 19.7, "volume_above_vegards_law_percent": -0.1, "mean_nearest_neighbour_distances_Å": {"Ag–S": 2.54, "Cu–S": 2.34}}, "structure": {"cell": {"a": 6.311, "b": 6.492, "c": 9.919, "beta": 129.16}, "sites": [[{"Ag": 0.625, "Cu": 0.375}, "2a", 0, 0.1526, 0], [{"Ag": 0.625, "Cu": 0.375}, "2a", 0.2374, 0.3241, 0.7489], ["Zn", "2a", 0.7428, 0.3184, 0.2425], ["Si", "2a", 0.499, 0.1802, 0.4956], ["S", "2a", 0.154, 0.1905, 0.4892], ["S", "2a", 0.3961, 0.3218, 0.2665], ["S", "2a", 0.6154, 0.1314, 0.0017], ["S", "2a", 0.8325, 0.3356, 0.7257]], "relaxed_in": "r²SCAN", "starting_structure": "one between the relaxed Ag2ZnSiS4 and Cu2ZnSiS4, both begun in the structure of Ag2ZnSiS4, which is a calculated one from the Materials Project"}, "ground_state": {"method": "r²SCAN", "program": "dft", "energy_above_hull_meV_per_atom": 11}, "notes_on_the_results": {"notes": ["The valence top has only 43% of its weight at zone-boundary point k = (0, 0.5, 0), unlike an end member's, so the gap counts as neither direct nor indirect. It may be narrower in a larger cell.", "The bowing has no value, since a band edge is unlike the end members'. Taken as they stand, the gaps would give 0.45 eV.", "That figure is of the gap from zone-boundary point k = (0, 0.5, 0) to Γ, which is 2.96 eV in Ag2ZnSiS4 and 3.13 in Cu2ZnSiS4.", "The structure is the supercell's average, in Ag2ZnSiS4's symmetry, and the atoms lie up to 0.27 Å from its sites. A learned potential took the relaxation's first steps, and DFT finished it."]}, "run_times": {"this_property": ["r²SCAN single point (16 atoms, 36 k-points, spin-polarised): 26 s on 4 vCPUs (AMD EPYC).", "r²SCAN single point (16 atoms, 120 k-points): 10 s on 16 vCPUs (AMD EPYC).", "r²SCAN relaxation (16 atoms, 36 k-points, 4 steps): 7 s on 16 vCPUs (AMD EPYC).", "r²SCAN single point with band energies (16 atoms, 36 k-points, bands at 74 k-points): 14 s on 16 vCPUs (AMD EPYC).", "r²SCAN single point with band energies (16 atoms, 36 k-points, bands at 10 k-points): 20 s on 4 vCPUs (AMD EPYC).", "The learned potential PET-MAD, first guess at the structure, which DFT may not use (16 atoms): 14 s on 4 vCPUs (AMD EPYC).", "r²SCAN single point, 4 runs (16 atoms): from 23 s (36 k-points, spin-polarised) to 35 s (64 k-points) on 4 vCPUs (AMD EPYC), summing to 2.0 min.", "r²SCAN single point (16 atoms, 150 k-points): 13 s on 16 vCPUs (AMD EPYC).", "r²SCAN relaxation, 2 runs (4 steps): 9 s (16 atoms, 36 k-points) and 2.1 min (128 atoms, 2×2×2 k-mesh) on 16 vCPUs (AMD EPYC).", "r²SCAN relaxation (16 atoms, 24 k-points, 5 steps): 21 s on 4 vCPUs (AMD EPYC).", "r²SCAN single point with band energies, 2 runs: 17 s (16 atoms, 36 k-points, bands at 96 k-points) and 60 s (128 atoms, 1 k-point, bands at 4 k-points) on 16 vCPUs (AMD EPYC).", "r²SCAN single point with band energies, 3 runs (16 atoms): from 12 s (8 k-points, bands at 3 k-points) to 16 s (36 k-points, bands at 5 k-points) on 4 vCPUs (AMD EPYC), summing to 42 s.", "The learned potential PET-MAD, relaxations of the shaken end members, with the choice of their supercell (128 atoms): 56 s on 4 vCPUs (AMD EPYC).", "HSE06 single point with band energies, 4 runs (16 atoms, bands at 3 k-points): from 30 s (36 k-points) to 34 s (8 k-points) on 16 vCPUs (AMD EPYC), summing to 2.1 min.", "icet and the learned potential PET-MAD, search for a special quasirandom structure, and its relaxation to start DFT from (128 atoms): 1.7 min on 4 vCPUs (AMD EPYC).", "r²SCAN+SOC single point with band energies, 2 runs (16 atoms, 8 k-points, bands at 3 k-points): 35 to 40 s each on 4 vCPUs (AMD EPYC).", "HSE06 single point with unfolded bands (128 atoms, 1 k-point, bands at 3 k-points): 44 min on 32 vCPUs (AMD EPYC).", "Together these used 26 vCPU-hours.", "Its runs, timed or not, include those on its pure end members."]}}